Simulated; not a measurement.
{"formula": "Y2NbFeSi2", "space_group": "P-4m2", "property": "relaxed structure and formation energy", "method": {"name": "r²SCAN", "program": "dft", "known_error": "On magnetic metals in our tests, it missed measured formation enthalpies by 0.08 eV per atom and volumes by 2% on average. Its competing phases and elements may have used any of our builds. Put on one zero, their energies agreed within 0.13 meV per atom in nine of ten, but about one magnetic run in fifty ended in another state."}, "notes": ["A learned potential took the relaxation's first steps, and DFT finished it. No distortion of lower symmetry was looked for, except any that an order of spins or orbitals brings, so the crystal may be unstable against one.", "The hull is built from a list of measured and predicted phases of these elements, in the same method. Most of those were relaxed by a learned potential and then loosely by DFT, which in a few left the potential's cell as it was.", "In our tests the cohesive energies of 22 transition metals missed by 0.4 eV per atom on average, and a compound carries its elements' errors in proportion.", "The states at the Fermi level are averaged over about 0.1 eV.", "Our list of phases has no other structure of this formula, so none was compared.", "r²SCAN puts the magnetic metals Cr, Fe and Co too low in energy beside many of their compounds, so one that has been made can seem unstable, most of all where that element is among its competing phases. In our tests, the formation energies of CoSb, Co₂P, Zr₂Co, HfCo₂, FeGe, FeSi and Cr₃Si lay about 0.1 to 0.2 eV per atom above measured ones, but those of Pt's alloys with Cr or Fe (CrPt₃, FePt, FePt₃ and Fe₃Pt) lay about as far below.", "r²SCAN can give a metal moments that are too large, or that the real one lacks, and can choose the wrong order."], "caution": "Some of these results are doubtful; see the notes after them.", "values": {"formation_energy_eV_per_atom": -0.6, "energy_above_hull_meV_per_atom": 76, "cohesive_energy_eV_per_atom": 5.38, "band_gap_eV": 0.0, "states_at_fermi_level_per_eV_per_atom": 0.6, "unenhanced_sommerfeld_coefficient_mJ_per_K2_per_mol_of_atoms": 1.42, "density_g_per_cm3": 5.38, "volume_Å3_per_atom": 19.67, "magnetic_order": "ferromagnetic", "kind_of_order_is_decided_in_this_method": false, "net_moment_μB_per_formula_unit": 2.09, "dimensions_of_bonding": 3, "is_polar": false, "nearest_neighbours_Å": {"Fe–Si": 2.6, "Nb–Si": 2.6, "Y–Si": 2.95}, "neighbours": {"Y": "5 Si (4 at 2.95 and 1 at 3.21 Å), 2 Nb at 3.29 Å, 2 Fe at 3.29 Å and 4 Y at 3.61 Å", "Nb": "4 Si at 2.60 Å, 4 Fe at 2.80 Å and 4 Y at 3.29 Å", "Fe": "4 Si at 2.60 Å, 4 Nb at 2.80 Å and 4 Y at 3.29 Å", "Si": "2 Nb at 2.60 Å, 2 Fe at 2.60 Å and 5 Y (4 at 2.95 and 1 at 3.21 Å)"}, "shortest_distances_of_other_pairs_Å": {"Nb–Nb": 3.96, "Fe–Fe": 3.96, "Si–Si": 3.96}, "lowest_mixture_of_other_formulas": [{"formula": "Y2Nb3Si4", "space_group": "P2_1/c", "share_of_atoms": 0.375, "formation_energy_eV_per_atom": -0.867, "structure_is_from": "Alexandria"}, {"formula": "Y5Si3", "space_group": "P6_3/mcm", "share_of_atoms": 0.333, "formation_energy_eV_per_atom": -0.784, "structure_is_from": "the Materials Project"}, {"formula": "Fe", "share_of_atoms": 0.167}, {"formula": "YNbSi", "space_group": "P4/nmm", "share_of_atoms": 0.125, "formation_energy_eV_per_atom": -0.718, "structure_is_from": "OQMD"}], "energy_above_that_mixture_meV_per_atom": 76}, "structure": {"cell": {"a": 3.963, "c": 7.515}, "sites": [["Y", "2g", 0, 0.5, 0.3487], ["Nb", "1a", 0, 0, 0], ["Fe", "1b", 0.5, 0.5, 0], ["Si", "2g", 0, 0.5, 0.7754]], "relaxed_in": "r²SCAN", "before_relaxation": {"source": "a calculated one from the Open Quantum Materials Database", "space_group": "P-4m2", "cell": {"a": 3.949, "c": 7.458}, "sites": [["Y", "2g", 0, 0.5, 0.3479], ["Nb", "1a", 0, 0, 0], ["Fe", "1b", 0.5, 0.5, 0], ["Si", "2g", 0, 0.5, 0.7737]]}}, "notes_on_the_results": {"notes": ["The formation energy is relative to hcp Y (ferromagnetic in r²SCAN, unlike the real metal; the moments lower that metal by about 40 meV per Y atom), bcc Nb, ferromagnetic bcc Fe and diamond Si.", "The magnetic order is undecided, since an order that lay near or below parallel spins in rougher runs has no final run on this structure."]}, "run_times": {"relaxation_and_ground_state": ["The learned potential PET-OMat, first guess at the structure, which DFT may not use (6 atoms): 9 s on 4 vCPUs (AMD EPYC).", "r²SCAN single point, 13 runs: from 8 s (6 atoms, 294 k-points, light settings) to 59 s (12 atoms, 150 k-points, spin-polarised, light settings) on 4 vCPUs (Intel Xeon), summing to 6.7 min.", "r²SCAN single point, 6 runs (spin-polarised): from 20 s (12 atoms, 400 k-points) to 2.1 min (24 atoms, 200 k-points) on 16 vCPUs, summing to 5.2 min.", "r²SCAN relaxation, 5 runs (spin-polarised): from 10 s (6 atoms, 384 k-points, 6 steps) to 45 s (24 atoms, 98 k-points, 5 steps) on 16 vCPUs (AMD EPYC), summing to 2.5 min.", "r²SCAN single point with band energies (6 atoms, 810 k-points, bands at 175 k-points, spin-polarised): 20 s on 16 vCPUs (Intel Xeon).", "Together these used 2.6 vCPU-hours."]}}